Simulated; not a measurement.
{"formula": "LiO3", "space_group": "Imm2", "property": "surface energy and band edges", "of": {"face": "(1 3 0)", "terminations": ["LiO, with O at 0.47 Å beneath it as cut", "O, with O at 0.49 Å beneath it as cut"]}, "method": {"name": "r²SCAN on a slab", "program": "dft"}, "notes": ["The cut breaks 18.5 Li–O (2.14 to 2.23 Å) and 3.7 O–O (1.34 Å) bonds per nm², for the two new faces together.", "The slab's two sides differ, so its energy and stress are their means, and any pair of numbers is in the order of the terminations.", "The slab is bare and stoichiometric. A learned potential (PET-OMat) chose its cut.", "The remaining notes are on the crystal's structure and ground state.", "r²SCAN can choose the wrong magnetic order, or give one to a crystal that really has none."], "caution": "Some of these results are doubtful; see the notes after them.", "structure": {"cell": {"a": 2.898, "b": 4.953, "c": 5.413}, "sites": [["Li", "2a", 0, 0, 0], ["O", "2a", 0, 0, 0.5024], ["O", "4d", 0, 0.2231, 0.6422]], "relaxed_in": "r²SCAN", "starting_structure": "a calculated one from the Open Quantum Materials Database", "slab": {"atoms": 96, "thickness_A": 17.2, "surface_cell": {"a": 5.69, "b": 9.54, "gamma": 86.8}}}, "values": {"mean_surface_energy_J_per_m2": null, "ionisation_energy_eV": null, "electron_affinity_eV": null}, "ground_state": {"method": "r²SCAN", "program": "dft", "energy_above_hull_meV_per_atom": 118, "magnetic_order": "antiferromagnetic"}, "notes_on_the_results": {"notes": ["As cut, the slab has an electric field inside, from a polar cut or from charge that passes between its sides, and it wasn't relaxed. Another termination of this face needn't have one. Such a field tilts a slab's levels, and makes its energy depend on its thickness. So its figures are unreliable, and none is given as a value.", "The remaining notes are on the crystal's structure and ground state.", "Where a spin is spread over several atoms, as here, the gap in r²SCAN was typically about half of HSE06's in our tests."], "on_the_method": {"known_error": "None applies, since it gives no value."}}, "run_times": {"this_property": ["The learned potential PET-OMat, first guess at the structure, which DFT may not use (8 atoms): 9 s on 4 vCPUs (AMD EPYC).", "The learned potential PET-OMat, screening and relaxations of candidate slabs, 4 runs (at most 96 atoms): from 67 s (1 face) to 4.2 min (12 faces) on 16 vCPUs, summing to 10 min.", "r²SCAN relaxation in a fixed cell, 4 runs (spin-polarised, cell with vacuum): from 17 s (24 atoms, 25 k-points, 5 steps) to 32 s (32 atoms, 25 k-points, 5 steps) on 16 vCPUs (AMD EPYC), summing to 97 s.", "r²SCAN single point, 16 runs (spin-polarised): from 9 s (24 atoms, 16 k-points, cell with vacuum) to 11 min (96 atoms, 60 k-points, cell with vacuum) on 16 vCPUs (AMD EPYC), summing to 22 min.", "r²SCAN single point, 4 runs (8 atoms, spin-polarised): from 9 s (180 k-points) to 11 s (144 k-points) on 4 vCPUs (AMD EPYC), summing to 40 s.", "r²SCAN single point with band energies, 2 runs (spin-polarised, cell with vacuum): 47 s (32 atoms, 36 k-points, bands at 56 k-points) and 59 s (48 atoms, 16 k-points, bands at 38 k-points) on 16 vCPUs (AMD EPYC).", "r²SCAN single point with band energies (8 atoms, 96 k-points, bands at 1 k-point, spin-polarised): 7 s on 4 vCPUs (AMD EPYC).", "HSE06 single point with band energies (8 atoms, 96 k-points, bands at 4 k-points, spin-polarised): 15 s on 16 vCPUs (AMD EPYC).", "HSE06 single point, 2 runs (spin-polarised, cell with vacuum): 51 s (32 atoms, 9 k-points) and 54 s (24 atoms, 16 k-points) on 16 vCPUs (AMD EPYC).", "Together these used 10 vCPU-hours.", "These runs were for 5 cuts of its faces together."]}}